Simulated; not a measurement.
{"formula": "Ir3Pd", "space_group": "I4/mmm", "property": "Bader charges", "method": {"name": "r²SCAN, with Bader's analysis of the density", "program": "our DFT code", "known_error": "In our tests on over 100 crystals, our DFT code's and VASP's mean charges of an element differed by 0.01 e in the median, and by about 0.3 e at most, in perchlorates, where our DFT code's match a calculation with all the electrons."}, "notes": ["Sites are numbered by element in the order of the structure's list, and are given only where an element's atoms differ by 0.05 e or more.", "A Bader charge is not an oxidation state: in a salt it's usually smaller, and in an alloy it also counts how the atoms share the space.", "Our own script averages the atoms' charges, and gives any maximum of the density on a bond between two like atoms of a non-metal or metalloid to those atoms.", "Electrons between the atoms, as in an electride, count as an atom's unless the density has a maximum there.", "The values leave out spin–orbit coupling."], "values": {"mean_charges_e": {"Ir": -0.02, "Pd": 0.07}, "charges_of_unlike_sites_e": {"Ir1": 0.02, "Ir2": -0.05}, "mean_basin_volumes_Å3": {"Ir": 14.8, "Pd": 12.8}}, "structure": {"cell": {"a": 3.845, "c": 7.74}, "sites": [["Ir", "2a", 0, 0, 0], ["Ir", "4d", 0, 0.5, 0.25], ["Pd", "2b", 0, 0, 0.5]], "relaxed_in": "r²SCAN", "starting_structure": "a calculated one from the Alexandria database"}, "ground_state": {"method": "r²SCAN", "program": "our DFT code", "energy_above_hull_meV_per_atom": 127, "magnetic_order": "none"}, "run_times": {"this_property": ["Our DFT code, r²SCAN single point with Bader charges (4 atoms, 3,456 k-points): 27 s on 4 vCPUs (Intel Xeon)."]}}